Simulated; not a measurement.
{"formula": "Ag3Ga3Al2", "space_group": "C2/m", "property": "plasma frequency and Fermi velocity", "method": {"name": "r²SCAN", "program": "The DFT code and BoltzTraP2 26.3.1", "known_error": "In our tests on 28 metals, its plasma frequencies missed the measured ones by 13% in the median and were mostly too high, most of all in the magnets Fe and FeSn, at 1.7 and 2.6 times the measured."}, "notes": ["BoltzTraP2 interpolated the bands from 8150 irreducible k-points. The sums over the Fermi surface are at 300 K, without spin–orbit coupling. The plasma frequency is Drude's, unscreened. All electrons are taken to have one mean free path λ, which isn't calculated. Correlations that make electrons heavier are left out."], "structure": {"cell": {"a": 12.402, "b": 4.454, "c": 6.154, "beta": 119.85}, "sites": [["Ag", "2a", 0, 0, 0], ["Ag", "4i", 0.1291, 0, 0.5888], ["Ga", "2d", 0, 0.5, 0.5], ["Ga", "4i", 0.3713, 0, 0.9848], ["Al", "4i", 0.242, 0, 0.3179]], "relaxed_in": "r²SCAN", "starting_structure": "a calculated one from the Alexandria database"}, "values": {"plasma_frequency_eV": 6.47, "rms_fermi_velocity_1e5_m_per_s": 10.3, "resistivity_times_mean_free_path_1e-16_ohm_m2": 12.6, "lowest_plasma_frequency_eV": 5.42, "highest_plasma_frequency_eV": 7.06, "resistivity_times_mean_free_path_along_best_axis_1e-16_ohm_m2": 10.6, "resistivity_times_mean_free_path_along_worst_axis_1e-16_ohm_m2": 17.0}, "ground_state": {"method": "r²SCAN", "program": "dft", "energy_above_hull_meV_per_atom": 132, "magnetic_order": "none"}, "notes_on_the_results": {"notes": ["The plasma frequency is 7.06 eV at 11° from c, 6.82 along b and 5.42 at 11° from the normal to the bc plane, with a root mean square of 6.47. On their own k-mesh, these sums have 0.28 states per eV and atom at the Fermi level.", "The resistivity times λ is 10.6 × 10⁻¹⁶ Ω m² at 13° from c, 11.8 along b and 17.0 at 13° from the normal to the bc plane, with a harmonic mean of 12.6."]}, "run_times": {"this_property": ["r²SCAN single point with band energies, 14 runs (8 atoms, 320 k-points): from 15 s to 37 s (both of those: bands at 1,630 k-points) on 16 vCPUs, summing to 5.5 min.", "BoltzTraP2, band interpolation and Boltzmann transport, 4 runs (8 atoms, 5 bands): from 11 s (164 irreducible k-points) to 48 s (2,806 irreducible k-points) on 4 vCPUs (AMD EPYC), summing to 84 s.", "BoltzTraP2, band interpolation and Boltzmann transport (8 atoms, 5 bands, 8,150 irreducible k-points): 4.4 min on 32 vCPUs (AMD EPYC).", "Together these used 3.9 vCPU-hours."]}}